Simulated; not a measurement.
{"formula": "ZrIn5", "space_group": "Cm", "property": "optical response and colour of a metal", "method": {"name": "r²SCAN", "program": "dft", "known_error": "In our tests on 21 metals, its reflectance near 633 nm missed the measured one by 4 percentage points in the median, but by 19 to 28 in copper, TiN and AuAl₂, and in an earlier test by 38 in VN."}, "notes": ["The spectrum is that of independent particles, without local fields or spin–orbit coupling. The free electrons' damping isn't calculated, but taken as 0.1 eV. The transitions between bands are smeared by 0.1 eV, and their lifetimes, which would smooth peaks and dips, are left out.", "A reflectance is a flat surface's at normal incidence, and the colour is that of its mirror reflection in daylight. They and ε are means over polarisations. The film is free-standing and has that mean ε, and the sunlight is AM1.5G. The sphere is far smaller than the wavelength, and a value for a range is a mean over photon energy.", "The lowest plasmon is taken as the first energy at which ε₁ rises through zero with an ε₂ under 2, or under 5 if that zero is sharp. The strongest peak of energy loss can lie far higher. Over 8 eV ε₁ often grazes zero, so the plasmon can be many eV wide, and another zero could have counted. Its energy hasn't been tested against measurement."], "values": {"unscreened_plasma_energy_of_free_electrons_eV": 5.03, "least_unscreened_plasma_energy_over_polarisations_eV": 4.43, "polarisation_of_plasmon_and_onset": "in the direction in which the crystal conducts best", "lowest_plasmon_eV": 12.16, "interband_onset_eV": null, "reflectance_percent": {"450 nm": 71, "550 nm": 71, "633 nm": 70, "650 nm": 70}, "permittivity_at_633_nm": {"ε1": -14, "ε2": 38}, "interband_ε2": {"0.5 eV": 99, "0.75 eV": 66, "1 eV": 59, "1.25 eV": 52, "1.5 eV": 49, "2 eV": 37, "3 eV": 17, "5 eV": 3.8}, "plasmonic_quality_−ε1/ε2_at_633_nm": 0.36, "colour_CIELAB": {"L*": 87, "a*": 0, "b*": 0, "C*": 0}, "sunlight_absorbed_by_an_opaque_piece_percent": 29, "daylight_through_a_10_nm_film_percent": 11, "width_of_hyperbolic_range_eV": 0.0, "absorption_of_a_small_sphere_in_water_um2_per_um3": {"400 to 700 nm": 8.5, "700 to 1350 nm": 2.8}, "mean_interband_ε2_from_800_to_2500_nm": 62}, "structure": {"cell": {"a": 11.862, "b": 3.29, "c": 8.13, "beta": 113.91}, "sites": [["Zr", "2a", 0, 0, 0], ["In", "2a", 0.0157, 0, 0.6213], ["In", "2a", 0.302, 0, 0.6974], ["In", "2a", 0.4244, 0, 0.2722], ["In", "2a", 0.6976, 0, 0.3399], ["In", "2a", 0.7183, 0, 0.9658]], "relaxed_in": "r²SCAN", "starting_structure": "a calculated one from the Alexandria database"}, "ground_state": {"method": "r²SCAN", "program": "dft", "energy_above_hull_meV_per_atom": 119, "magnetic_order": "none"}, "notes_on_the_results": {"notes": ["The free electrons' plasma energy is 5.03 eV (5.6 at 3° from a, 5.0 along b and 4.4 nearly perpendicular to the ab plane). The plasmon is given for light polarised in the direction in which the crystal conducts best. With the transitions between bands, the lowest plasmon lies at 12.16 eV, where that polarisation's ε₁ rises through zero and ε₂, with the free electrons' part, is 0.25.", "For light polarised in the direction in which the crystal conducts best, the ε₂ of the transitions between bands is already over 1 at 0.3 eV, the lowest energy that is looked at, so no onset is given. A clear window, in which it stays under 1 just above the plasmon, is looked for only where the plasmon lies under 5 eV.", "At 633 nm, depending on the polarisation, the reflectance runs from 66 to 73%, a contrast of 7 points.", "The absorption of a small sphere of it in water has no strong, clear peak between 0.5 and 5 eV, but rises to 61 μm² per μm³ by 5 eV. The sphere's plasmon needs ε₁ near −3.5 and a small ε₂.", "From 0.82 eV to 1.61 eV, ε₁ is negative for one polarisation and positive for another. But to count as hyperbolic it has to be larger in size than ε₂ in both, and no such range is 0.05 eV wide. Within that stretch it comes nearest at 1.00 eV, where ε is −13 + 46i at 17° from a and 13 + 56i at 41° from c."]}, "run_times": {"this_property": ["r²SCAN single point with independent-particle optics (6 atoms, 432 k-points, 216-point k-mesh for the optics, 86 bands, k·p interpolation between the k-points): 2.4 min on 4 vCPUs (Intel Xeon)."]}}